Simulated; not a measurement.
{"formula": "CeNi2Al5", "space_group": "Immm", "property": "magnetic ground state among collinear orders", "method": {"name": "r²SCAN", "program": "dft", "known_error": "On compounds of Ce, Yb and the actinides in our tests, it told rightly whether a magnet has a net moment or is an antiferromagnet in 29 of 41, and gave moments to 30 of 43 that have no magnetic order."}, "notes": ["The moments are spins alone, and a site's is that within a sphere whose radius is about 0.4 of its atom's shortest bond.", "r²SCAN leaves the 4f electron of trivalent Ce at the Fermi level, which can make an insulator a metal. A partly filled 4f shell has several states in r²SCAN, and a calculation can end in one that is up to 0.1 eV per atom above the lowest.", "r²SCAN can give a metal moments that are too large, or that the real one lacks, and can choose the wrong order.", "The moment on Ce is the spin alone, without the orbital moment, which opposes the spin and is usually larger."], "caution": "Some of these results are doubtful; see the notes after them.", "structure": {"cell": {"a": 3.983, "b": 7.007, "c": 9.531}, "sites": [["Ce", "2a", 0, 0, 0], ["Ni", "4j", 0.5, 0, 0.2614], ["Al", "2d", 0.5, 0, 0.5], ["Al", "8l", 0, 0.1893, 0.3409]], "relaxed_in": "r²SCAN", "starting_structure": "a measured one from the Crystallography Open Database"}, "values": {"magnetic_order": "antiferromagnetic", "kind_of_order_is_decided_in_this_method": true, "net_moment_μB_per_formula_unit": 0.0, "site_moments_μB": {"Ce": [0.9, -0.9]}, "list_of_orders": [{"order": "the ground state's order (spins opposed in none of the Ce–Ce pairs at 3.98 Å, half at 6.25 Å and all at 7.00 Å)", "energy_meV_per_magnetic_atom": -6.7}, {"order": "spins opposed in all of the Ce–Ce pairs at 3.98 Å, half at 6.25 Å and none at 7.00 Å", "energy_meV_per_magnetic_atom": -5.9}, {"order": "spins opposed in none of the Ce–Ce pairs at 3.98 Å, all at 6.25 Å and none at 7.00 Å", "energy_meV_per_magnetic_atom": -4.4}, {"order": "spins opposed in all of the Ce–Ce pairs at 3.98 Å, half at 6.25 Å and all at 7.00 Å", "energy_meV_per_magnetic_atom": -4.4}, {"order": "parallel spins", "energy_meV_per_magnetic_atom": 0}]}, "measured": ["The measured magnetic order of its Ce atoms is antiferromagnetic, in an incommensurate pattern, down to 0.4 K, by neutron diffraction (Givord et al., Journal of Physics: Condensed Matter, 1999).", "A real order can be non-collinear, or repeat over a longer distance than any of the few arrangements that are calculated."], "ground_state": {"method": "r²SCAN", "program": "dft", "energy_above_hull_meV_per_atom": 0}, "notes_on_the_results": {"notes": ["By their coarse meshes of k-points, the list's energies can be several meV off.", "Spins are parallel out to 3.98 Å, and opposed in half of the Ce–Ce pairs at 6.24 Å and in all at 7.01 Å. The spins form alternating (011) layers, 5.6 Å apart.", "This is the lowest state found from six collinear starts. The list's distances and energies, per Ce, are from rougher runs with fewer k-points, on the structure relaxed from parallel spins. With the two compared states relaxed and with the full k-points, this state lies 6.6 meV per Ce below parallel spins. The list leaves out the state without moments, which lies at +182."]}}